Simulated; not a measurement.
{"what": "the W 4f XPS line, atom by atom", "series": ["the W 4f line in this stack, by the atom's bonds and depth, with typical atoms of the commonest and the most unlike bondings"], "stack": "amorphous Al₂O₃ on monolayer WSe₂", "model": "The clean cell has 220 atoms and is 13.2 × 11.4 Å in the plane. It repeats 6 Å of monolayer WSe₂ and 13 Å of amorphous Al₂O₃, with no vacuum. The periodic stack alternates unstrained monolayer WSe₂ with amorphous Al₂O₃, whose outermost O atoms are 11 Å apart, across van der Waals gaps. The oxide's faces have 2.7 H atoms per nm², in six hydroxyl groups and one water molecule that is bound to Al. The oxide was melted and quenched alone, between flat walls, on the learned potential NEP89, and then annealed on the learned potential PET-MAD, while a restraint kept the film from polarising along the normal. This one was chosen from 8 that r²SCAN+rVV10 relaxed, by their energies, gaps, built-in fields and odd coordinations. r²SCAN+rVV10 aged it by keeping whichever of 126 local disturbances lowered it, and relaxed its atoms and its period. It is one model of many possible local structures.", "method": "XPS binding energies by ΔSCF in VASP 6.6.1, with plane waves to 420 eV and PAW potentials, in the screened hybrid HSE06, the meta-GGA r²SCAN and the GGA PBEsol, each self-consistent. A binding energy is the total energy with one core electron taken from one atom, less the ground state's, with the atoms held. The valence electrons relax about the hole. The hole is spherical and has no spin, and the other core electrons are frozen, so there are no multiplets, spin–orbit splittings, satellites or widths. The structures were relaxed beforehand in our DFT code's HSE06 with D3(BJ). The runs have the one k-point (¼, ¼, ¼). The electron leaves the cell, and the hole's periodic images are removed by this study's own solution of Komsa and Pasquarello's model, with the layers' calculated optical permittivities. That leaves a lone hole at its nearest interface, with the thick layer on each side going on for ever, and with any layer of under 8.5 Å between them as it is. No layer has free carriers. That model has 0.9 Å of vacuum on each side of the monolayer, which best fitted the calculated potential about holes in such stacks. The PAW files are Al_GW, H, O, Se_GW and W_sv_GW. VASP's warning from BRMIX comes once, as a charged cell's run starts from neutral atoms' densities, and is harmless there. Where mixing didn't settle, a run went on by direct minimisation, and any error from FEXCP is that first try's.", "known_errors": "Against measurements, this study's HSE06 values (r²SCAN's at metals) were off on average by 0.32 eV (28.4%) in 55 shifts of atoms at interfaces or defects (with the right sign in 50 of the 51 of 0.3 eV or more), 0.33 eV (12.1%) in 16 shifts between layers (with the right sign in 16 of the 16 of 0.3 eV or more) and 0.42 eV (42% of a typical shift of 1 eV) in 38 lines counted from another element's or from a metal's Fermi level. Our marks are 25% with nine right signs in ten for each of the first two groups, and 0.5 eV for the third. By those, the first misses. Without GeO₂'s values, whose miss led us to change Ge's PAW file, the first group was 0.29 eV (26.6%) off, and the first misses. 49 more measured values have no calculated one. A measured peak's assignment to a bonding is itself often inferred, and some were measured on another shell, as Ga's and Ge's 3d. Of the shifts in the first two groups, W's 3 were 0.08 eV (22%) off, too small. As a test of the frozen core, HSE06's shifts between gas molecules were set against all-electron ΔSCF in PySCF: W 4f was, in one shift, 0.20 eV (5%) too large. In r²SCAN, a cell of twice the area moved six shifts in three clean stacks by up to 0.04 eV (4% of a shift of 1 eV), and a 4 × 4 mesh of k-points by up to 0.01. A shift between two layers includes this model's interface dipole. Its error can only be judged from the band offsets, which have the functional's own error too.", "conventions": "A shift is positive where the binding energy is higher, and counts from a layer's mean line in the clean stack: W 4f from that of the monolayer WSe₂. A mean line is that of the layer's regular inner atoms, with their mean initial state and the mean screening of up to three of them. A shift's initial-state part is that of the core's Kohn–Sham level in the ground state, and its final-state part is the rest, which comes from how the hole is screened. Each binding energy is calculated as a difference from the same line in a gas, and put on an absolute scale by the measured W 4f₇/₂ at 37.92 eV in W(CO)₆ (as given in Chen, Lawrence Berkeley Laboratory preprint LBL-11443, 1980). A shift uses no measured value. The valence edge of monolayer WSe₂ is the lone sheet's, at the layer's middle in the clean stack, in each functional's own bands, and a crystal's includes spin–orbit coupling. Its distance from this cell's last filled level is our DFT code's, with r²SCAN's for PBEsol. A measurement from the Fermi level is higher by that level's height over the edge. An IAO charge is an atom's charge in our DFT code's intrinsic atomic orbitals, in HSE06, without the hole. Atoms keep their numbers in the clean stack. A depth counts from the plane that divides two layers, which an interface's own atoms can lie on either side of. Interface 1 is monolayer WSe₂ under amorphous Al₂O₃. Interface 2 is monolayer WSe₂ over amorphous Al₂O₃.", "mean_lines": [{"line": "W 4f", "layer": "monolayer WSe₂", "inner_atoms": 16, "of_which_a_hole_counts_in_the_mean": 1, "shift_eV": "the zero", "W 4f₇/₂ binding energy from the valence edge of monolayer WSe₂, eV": {"HSE06": 31.75, "r²SCAN": 31.59, "PBEsol": 31.6}, "standard_deviation_of_their_initial_state_shifts_in_PBEsol_eV": 0.02, "slope_of_the_layer's_initial_state_shifts_along_z_in_PBEsol_eV_per_nm": 0.05, "part of the line that is screening by the other layers, in the continuum model, eV": 0.15}], "atoms_with_a_hole": [{"atom": "W17", "place": "3.2 Å into the monolayer WSe₂ from interface 1", "bonds_angstrom": {"Se39": 2.515, "Se8": 2.52, "Se19": 2.522, "Se7": 2.523, "Se18": 2.524, "Se40": 2.532}, "iao_charge": 0.32, "W 4f shift, eV": {"HSE06": 0.0, "r²SCAN": 0.01, "PBEsol": 0.01}, "parts_of_PBEsol's_shift_eV": {"initial_state": 0.01, "final_state": 0.0}}], "PBEsol's initial-state shifts of all the W atoms, with no hole": [{"layer": "monolayer WSe₂", "bonded_to": "six Se", "atoms": 16, "mean_eV": 0.0, "range_eV": [-0.02, 0.03]}], "median minutes for one hole on 32 CPUs, with each functional starting from the last one's orbitals": {"PBEsol": 2.2, "r²SCAN": 5.9, "HSE06": 19.2}, "run_times": ["single points of the ground state in VASP, in PBEsol, then r²SCAN, then HSE06 (220 atoms): 2,645 s on 32 vCPUs (AMD EPYC).", "single points with a core hole in VASP, in PBEsol, then r²SCAN, then HSE06 (220 atoms): 1,643 s on 32 vCPUs (AMD EPYC)."]}